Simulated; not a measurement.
{"formula": "Rb2NaCeBr6", "space_group": "P2_1/c", "property": "magnetic ground state among collinear orders", "method": {"name": "r²SCAN+U (U = 1 eV on Ce)", "program": "dft", "known_error": "On oxides and halides of Ce and uranium we have tested it on only two measured magnets, which are too few to give its error."}, "notes": ["The moments are spins alone, and a site's is that within a sphere whose radius is about 0.4 of its atom's shortest bond.", "This is the lowest state found from seven collinear starts.", "The electrons with a U may settle in several states, and this is the lowest that a search found in this cell. The moment on Ce is the spin alone, without the orbital moment, which opposes the spin and is usually larger.", "In our tests on UO₂, CeO₂ and CeF₃, the gap in r²SCAN+U was about 1 to 3 eV too narrow (against the measured gaps in Chen and Kaltsoyannis, J. Phys. Chem. C 126, 11426, 2022; Lukens et al., Chemical Science, 2023; and Itoh et al., Journal of Luminescence, 2009)."], "caution": "Some of these results are doubtful; see the notes after them.", "values": {"magnetic_order": "ferromagnetic", "kind_of_order_is_decided_in_this_method": false, "net_moment_μB_per_formula_unit": 1.0, "magnetisation_T": 0.032, "site_moments_μB": {"Ce": 1.0}}, "structure": {"cell": {"a": 7.828, "b": 8.238, "c": 13.672, "beta": 124.34}, "sites": [["Rb", "4e", 0.2254, 0.0718, 0.7489], ["Na", "2a", 0, 0, 0], ["Ce", "2d", 0.5, 0, 0.5], ["Br", "4e", 0.1515, 0.1965, 0.4538], ["Br", "4e", 0.2612, 0.7035, 0.4542], ["Br", "4e", 0.3416, 0.0203, 0.2502]], "relaxed_in": "r²SCAN+U (U = 1 eV on Ce)", "starting_structure": "a calculated one from the Alexandria database"}, "ground_state": {"method": "r²SCAN+U", "program": "dft", "energy_above_hull_meV_per_atom": 15}, "notes_on_the_results": {"notes": ["The magnetic order is undecided, since the lowest states are too close to rank with confidence. One of them has opposed spins and no net moment, and the values are for another. The spins lie 7.8 Å or more apart and hardly couple, so they would be paramagnetic at all but the lowest temperatures."]}}